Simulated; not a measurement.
{"material": "amorphous Ga₀.₆Ca₀.₄O₁.₁₁N₀.₁₂ on GaN", "family": "amorphous insulators on GaN and silicon carbide", "design": {"channel": "GaN", "host": "Ga", "guest": "Ca", "share": 0.4, "nitrogen": 0.1}, "what": "one periodic stack of amorphous Ga₀.₆Ca₀.₄O₁.₁₁N₀.₁₂ and GaN(0001), with two interfaces", "formula": "Ca23Ga154H18N128O71", "method": "Quenched from the melt with the learned potential PET-MAD, and partly relaxed in r²SCAN with the channel's inner planes held. The barriers use this stack's line-up, HSE06 edges for the channel, and dielectric-dependent PBE0 edges for the vibrating glass. The channel is two mirrored halves, whose backs are capped with hydrogen and face each other across a gap.", "check_against_measurements": {"summary": "Barriers for holes were compared with 18 photoemission values from three groups, mostly of simple oxides on GaN. A change of insulator within one group's values was 0.63 eV off, against 1.03 eV for predicting no change, but among the metal oxides alone it was hardly better than predicting no change. Barriers for electrons failed the same check (1.6 eV off, no better than no change), and oxynitrides, the interface's own dipole and the other properties are unchecked.", "properties": {"barrier for holes": {"bar": "missed, with an error in a change of 0.63 eV, where 0.5 was allowed and predicting no change gives 1.03", "least_change_taken_as_resolved": "0.65 eV"}}, "failed": {"barrier for electrons": "an error in a change of 1.63 eV, against a bar of 0.50 and 1.60 for predicting no change"}}, "known_limit": "Against 12 measured cases on GaN and SiC, ten of this method's conduction edges were within about 0.8 eV, as often high as low. MgO's was about 3 eV too low, and that of an oxide of Al and Ti 1.5 eV too high. So a change in the barrier for electrons between insulators was no better than predicting none.", "caveats": ["By our own rule, a cell is partly crystallised if its cations' strongest Bragg peak is over half a perfect crystal's. Glassy ones have 0.15 to 0.4 of it, and some lie between.", "The hybrid's gaps of these glasses can miss those of real films by about 2 eV either way. Silica's is 9.9 eV against a measured 8.9 (Afanas'ev and Stesmans, 2000), and MgO's barriers on GaN are 2.3 eV for holes and 0.1 for electrons, against a measured 1.2 and 2.8 (Supardan and colleagues, 2019)."], "against_photoemission": "This very pair wasn't compared. In the check's Ga₂O₃ on GaN, the insulator's conduction edge over the channel's valence edge is 0.38 eV below one group's measured value, and the barrier for holes is within 0.1 eV of one group's measured value. Nitrogen moves the valence edge, and this design may miss by another amount.", "quench_ps": 13.8, "partly_crystallised": false, "strongest_bragg_peak_of_the_cations": 0.19, "barriers_ev": {"electrons": 0.395, "holes": 0.964}, "r2scan_gap_at_one_k_point_ev": 2.396, "largest_force_left_ev_angstrom": 0.07, "structure_from_learned_potential": {"lattice_angstrom": [[9.567, 5.524, 0.0], [-9.567, 5.524, 0.0], [0.0, 0.0, 49.913]], "sites_fractional": [["Ga", 0.0015, 0.504, 0.5609], ["Ga", 0.1685, 0.8347, 0.5621], ["Ga", 0.9995, 0.0009, 0.5635], ["Ga", 0.165, 0.3337, 0.5625], ["Ga", 0.3336, 0.6667, 0.5601], ["Ga", 0.3288, 0.1635, 0.5655], ["Ga", 0.4987, 0.4974, 0.5618], ["Ga", 0.6666, 0.8343, 0.5586], ["Ga", 0.5009, 0.0029, 0.5606], ["Ga", 0.663, 0.3339, 0.5643], ["Ga", 0.8373, 0.6705, 0.5639], ["Ga", 0.8331, 0.1692, 0.5615], ["N", 0.1674, 0.6687, 0.5484], ["N", 0.3314, 0.0022, 0.5494], ["N", 0.1657, 0.167, 0.5505], ["N", 0.333, 0.4988, 0.5487], ["N", 0.4992, 0.8345, 0.5478], ["N", 0.4953, 0.3292, 0.5504], ["N", 0.6681, 0.6649, 0.5494], ["N", 0.835, 0.0024, 0.5488], ["N", 0.6673, 0.171, 0.5493], ["N", 0.8316, 0.5002, 0.5502], ["N", 0.0022, 0.8362, 0.5499], ["N", 0.0001, 0.3362, 0.5492], ["Ga", 0.1666, 0.6672, 0.5096], ["Ga", 0.3326, 0.0008, 0.5104], ["Ga", 0.1671, 0.1665, 0.511], ["Ga", 0.3332, 0.4993, 0.5099], ["Ga", 0.4996, 0.8337, 0.5093], ["Ga", 0.499, 0.3318, 0.511], ["Ga", 0.6672, 0.6656, 0.5102], ["Ga", 0.8347, 0.001, 0.5099], ["Ga", 0.667, 0.1679, 0.5103], ["Ga", 0.8324, 0.4997, 0.5108], ["Ga", 0.0001, 0.8337, 0.5107], ["Ga", 0.0004, 0.3338, 0.5101], ["N", 0.0, 0.5, 0.4973], ["N", 0.1667, 0.8333, 0.4973], ["N", 0.0, 0.0, 0.4973], ["N", 0.1667, 0.3333, 0.4973], ["N", 0.3333, 0.6667, 0.4973], ["N", 0.3333, 0.1667, 0.4973], ["N", 0.5, 0.5, 0.4973], ["N", 0.6667, 0.8333, 0.4973], ["N", 0.5, 0.0, 0.4973], ["N", 0.6667, 0.3333, 0.4973], ["N", 0.8333, 0.6667, 0.4973], ["N", 0.8333, 0.1667, 0.4973], ["Ga", 0.0, 0.5, 0.4581], ["Ga", 0.1667, 0.8333, 0.4581], ["Ga", 0.0, 0.0, 0.4581], ["Ga", 0.1667, 0.3333, 0.4581], ["Ga", 0.3333, 0.6667, 0.4581], ["Ga", 0.3333, 0.1667, 0.4581], ["Ga", 0.5, 0.5, 0.4581], ["Ga", 0.6667, 0.8333, 0.4581], ["Ga", 0.5, 0.0, 0.4581], ["Ga", 0.6667, 0.3333, 0.4581], ["Ga", 0.8333, 0.6667, 0.4581], ["Ga", 0.8333, 0.1667, 0.4581], ["N", 0.1667, 0.6667, 0.4452], ["N", 0.3333, 1.0, 0.4452], ["N", 0.1667, 0.1667, 0.4452], ["N", 0.3333, 0.5, 0.4452], ["N", 0.5, 0.8333, 0.4452], ["N", 0.5, 0.3333, 0.4452], ["N", 0.6667, 0.6667, 0.4452], ["N", 0.8333, 1.0, 0.4452], ["N", 0.6667, 0.1667, 0.4452], ["N", 0.8333, 0.5, 0.4452], ["N", 0.0, 0.8333, 0.4452], ["N", 1.0, 0.3333, 0.4452], ["Ga", 0.1667, 0.6667, 0.406], ["Ga", 0.3333, 1.0, 0.406], ["Ga", 0.1667, 0.1667, 0.406], ["Ga", 0.3333, 0.5, 0.406], ["Ga", 0.5, 0.8333, 0.406], ["Ga", 0.5, 0.3333, 0.406], ["Ga", 0.6667, 0.6667, 0.406], ["Ga", 0.8333, 1.0, 0.406], ["Ga", 0.6667, 0.1667, 0.406], ["Ga", 0.8333, 0.5, 0.406], ["Ga", 0.0, 0.8333, 0.406], ["Ga", 1.0, 0.3333, 0.406], ["N", 0.0, 0.5, 0.3932], ["N", 0.1667, 0.8333, 0.3932], ["N", 0.0, 0.0, 0.3932], ["N", 0.1667, 0.3333, 0.3932], ["N", 0.3333, 0.6667, 0.3932], ["N", 0.3333, 0.1667, 0.3932], ["N", 0.5, 0.5, 0.3932], ["N", 0.6667, 0.8333, 0.3932], ["N", 0.5, 0.0, 0.3932], ["N", 0.6667, 0.3333, 0.3932], ["N", 0.8333, 0.6667, 0.3932], ["N", 0.8333, 0.1667, 0.3932], ["Ga", 0.0, 0.5, 0.354], ["Ga", 0.1667, 0.8333, 0.354], ["Ga", 0.0, 0.0, 0.354], ["Ga", 0.1667, 0.3333, 0.354], ["Ga", 0.3333, 0.6667, 0.354], ["Ga", 0.3333, 0.1667, 0.354], ["Ga", 0.5, 0.5, 0.354], ["Ga", 0.6667, 0.8333, 0.354], ["Ga", 0.5, 0.0, 0.354], ["Ga", 0.6667, 0.3333, 0.354], ["Ga", 0.8333, 0.6667, 0.354], ["Ga", 0.8333, 0.1667, 0.354], ["N", 0.1667, 0.6667, 0.3412], ["N", 0.3333, 1.0, 0.3412], ["N", 0.1667, 0.1667, 0.3412], ["N", 0.3333, 0.5, 0.3412], ["N", 0.5, 0.8333, 0.3412], ["N", 0.5, 0.3333, 0.3412], ["N", 0.6667, 0.6667, 0.3412], ["N", 0.8333, 1.0, 0.3412], ["N", 0.6667, 0.1667, 0.3412], ["N", 0.8333, 0.5, 0.3412], ["N", 0.0, 0.8333, 0.3412], ["N", 1.0, 0.3333, 0.3412], ["H", 0.3333, 1.0, 0.3207], ["H", 0.1667, 0.1667, 0.3207], ["H", 0.3333, 0.5, 0.3207], ["H", 0.5, 0.8333, 0.3207], ["H", 0.6667, 0.6667, 0.3207], ["H", 0.6667, 0.1667, 0.3207], ["H", 0.8333, 0.5, 0.3207], ["H", 0.0, 0.8333, 0.3207], ["H", 1.0, 0.3333, 0.3207], ["Ga", 0.0046, 0.4983, 1.0], ["Ga", 0.1748, 0.8371, 1.0], ["Ga", 0.0032, 0.0004, 0.0004], ["Ga", 0.1748, 0.338, 0.0019], ["Ga", 0.3398, 0.6685, 0.9989], ["Ga", 0.3345, 0.1654, 0.0016], ["Ga", 0.5055, 0.4991, 0.0034], ["Ga", 0.6721, 0.836, 0.0016], ["Ga", 0.5049, 0.0008, 0.9975], ["Ga", 0.6722, 0.3365, 0.0002], ["Ga", 0.8414, 0.6685, 0.9975], ["Ga", 0.8431, 0.1685, 0.0004], ["N", 0.1732, 0.6682, 0.0121], ["N", 0.3396, 0.0011, 0.0129], ["N", 0.1686, 0.1667, 0.0137], ["N", 0.3405, 0.5051, 0.0137], ["N", 0.503, 0.8348, 0.0126], ["N", 0.5035, 0.3311, 0.0139], ["N", 0.6759, 0.6676, 0.0129], ["N", 0.8383, 0.0011, 0.0136], ["N", 0.6732, 0.1685, 0.0116], ["N", 0.8387, 0.5028, 0.0123], ["N", 0.005, 0.8343, 0.0121], ["N", 0.0053, 0.3353, 0.0139], ["Ga", 0.1678, 0.6669, 0.0515], ["Ga", 0.3345, 0.9997, 0.0518], ["Ga", 0.1666, 0.1663, 0.0524], ["Ga", 0.334, 0.5013, 0.0525], ["Ga", 0.4998, 0.8337, 0.0516], ["Ga", 0.5006, 0.3325, 0.0527], ["Ga", 0.6691, 0.6673, 0.052], ["Ga", 0.8342, 0.0005, 0.0523], ["Ga", 0.6671, 0.1664, 0.0512], ["Ga", 0.8341, 0.5009, 0.0515], ["Ga", 0.0003, 0.833, 0.0515], ["Ga", 0.0001, 0.3337, 0.0524], ["N", 0.0, 0.5, 0.0649], ["N", 0.1667, 0.8333, 0.0649], ["N", 0.0, 0.0, 0.0649], ["N", 0.1667, 0.3333, 0.0649], ["N", 0.3333, 0.6667, 0.0649], ["N", 0.3333, 0.1667, 0.0649], ["N", 0.5, 0.5, 0.0649], ["N", 0.6667, 0.8333, 0.0649], ["N", 0.5, 0.0, 0.0649], ["N", 0.6667, 0.3333, 0.0649], ["N", 0.8333, 0.6667, 0.0649], ["N", 0.8333, 0.1667, 0.0649], ["Ga", 0.0, 0.5, 0.1041], ["Ga", 0.1667, 0.8333, 0.1041], ["Ga", 0.0, 0.0, 0.1041], ["Ga", 0.1667, 0.3333, 0.1041], ["Ga", 0.3333, 0.6667, 0.1041], ["Ga", 0.3333, 0.1667, 0.1041], ["Ga", 0.5, 0.5, 0.1041], ["Ga", 0.6667, 0.8333, 0.1041], ["Ga", 0.5, 0.0, 0.1041], ["Ga", 0.6667, 0.3333, 0.1041], ["Ga", 0.8333, 0.6667, 0.1041], ["Ga", 0.8333, 0.1667, 0.1041], ["N", 0.1667, 0.6667, 0.1169], ["N", 0.3333, 1.0, 0.1169], ["N", 0.1667, 0.1667, 0.1169], ["N", 0.3333, 0.5, 0.1169], ["N", 0.5, 0.8333, 0.1169], ["N", 0.5, 0.3333, 0.1169], ["N", 0.6667, 0.6667, 0.1169], ["N", 0.8333, 1.0, 0.1169], ["N", 0.6667, 0.1667, 0.1169], ["N", 0.8333, 0.5, 0.1169], ["N", 0.0, 0.8333, 0.1169], ["N", 1.0, 0.3333, 0.1169], ["Ga", 0.1667, 0.6667, 0.1561], ["Ga", 0.3333, 1.0, 0.1561], ["Ga", 0.1667, 0.1667, 0.1561], ["Ga", 0.3333, 0.5, 0.1561], ["Ga", 0.5, 0.8333, 0.1561], ["Ga", 0.5, 0.3333, 0.1561], ["Ga", 0.6667, 0.6667, 0.1561], ["Ga", 0.8333, 1.0, 0.1561], ["Ga", 0.6667, 0.1667, 0.1561], ["Ga", 0.8333, 0.5, 0.1561], ["Ga", 0.0, 0.8333, 0.1561], ["Ga", 1.0, 0.3333, 0.1561], ["N", 0.0, 0.5, 0.1689], ["N", 0.1667, 0.8333, 0.1689], ["N", 0.0, 0.0, 0.1689], ["N", 0.1667, 0.3333, 0.1689], ["N", 0.3333, 0.6667, 0.1689], ["N", 0.3333, 0.1667, 0.1689], ["N", 0.5, 0.5, 0.1689], ["N", 0.6667, 0.8333, 0.1689], ["N", 0.5, 0.0, 0.1689], ["N", 0.6667, 0.3333, 0.1689], ["N", 0.8333, 0.6667, 0.1689], ["N", 0.8333, 0.1667, 0.1689], ["Ga", 0.0, 0.5, 0.2081], ["Ga", 0.1667, 0.8333, 0.2081], ["Ga", 0.0, 0.0, 0.2081], ["Ga", 0.1667, 0.3333, 0.2081], ["Ga", 0.3333, 0.6667, 0.2081], ["Ga", 0.3333, 0.1667, 0.2081], ["Ga", 0.5, 0.5, 0.2081], ["Ga", 0.6667, 0.8333, 0.2081], ["Ga", 0.5, 0.0, 0.2081], ["Ga", 0.6667, 0.3333, 0.2081], ["Ga", 0.8333, 0.6667, 0.2081], ["Ga", 0.8333, 0.1667, 0.2081], ["N", 0.1667, 0.6667, 0.221], ["N", 0.3333, 1.0, 0.221], ["N", 0.1667, 0.1667, 0.221], ["N", 0.3333, 0.5, 0.221], ["N", 0.5, 0.8333, 0.221], ["N", 0.5, 0.3333, 0.221], ["N", 0.6667, 0.6667, 0.221], ["N", 0.8333, 1.0, 0.221], ["N", 0.6667, 0.1667, 0.221], ["N", 0.8333, 0.5, 0.221], ["N", 0.0, 0.8333, 0.221], ["N", 1.0, 0.3333, 0.221], ["H", 0.3333, 1.0, 0.2414], ["H", 0.1667, 0.1667, 0.2414], ["H", 0.3333, 0.5, 0.2414], ["H", 0.5, 0.8333, 0.2414], ["H", 0.6667, 0.6667, 0.2414], ["H", 0.6667, 0.1667, 0.2414], ["H", 0.8333, 0.5, 0.2414], ["H", 0.0, 0.8333, 0.2414], ["H", 1.0, 0.3333, 0.2414], ["Ca", 0.8392, 0.0115, 0.834], ["Ga", 0.7335, 0.2744, 0.6969], ["O", 0.5224, 0.3313, 0.916], ["Ga", 0.6037, 0.8776, 0.6547], ["O", 0.3286, 0.0543, 0.6662], ["Ga", 0.5219, 0.6575, 0.9526], ["Ca", 0.6084, 0.1443, 0.8269], ["Ca", 0.6961, 0.1764, 0.9436], ["O", 0.2051, 0.9419, 0.8102], ["Ca", 0.7339, 0.5417, 0.9244], ["Ca", 0.9339, 0.5681, 0.7542], ["O", 0.4627, 0.9031, 0.7335], ["Ga", 0.1398, 0.2995, 0.7817], ["Ca", 0.1275, 0.9856, 0.6318], ["O", 0.7405, 0.1314, 0.7191], ["O", 0.1543, 0.4783, 0.6493], ["N", 0.0855, 0.2034, 0.9147], ["O", 0.1104, 0.78, 0.6502], ["O", 0.2818, 0.3792, 0.7555], ["Ga", 0.0338, 0.1873, 0.951], ["O", 0.5574, 0.2331, 0.7055], ["O", 0.8752, 0.5381, 0.643], ["Ga", 0.8289, 0.7945, 0.8716], ["Ga", 0.0031, 0.6718, 0.6191], ["Ca", 0.2396, 0.6674, 0.7959], ["O", 0.9566, 0.6523, 0.7979], ["O", 0.8847, 0.408, 0.7182], ["O", 0.86, 0.6796, 0.6004], ["Ca", 0.1776, 0.4945, 0.9347], ["N", 0.3394, 0.6685, 0.5988], ["Ga", 0.9388, 0.1576, 0.8901], ["Ga", 0.7356, 0.2899, 0.8817], ["N", 0.7667, 0.1586, 0.8972], ["Ga", 0.5071, 0.6568, 0.8917], ["Ga", 0.2208, 0.3198, 0.8866], ["O", 0.3618, 0.5976, 0.7192], ["O", 0.1788, 0.8378, 0.9625], ["O", 0.4653, 0.7425, 0.7844], ["O", 0.4875, 0.9984, 0.5969], ["Ca", 0.5912, 0.436, 0.8593], ["O", 0.5114, 0.0042, 0.9612], ["Ga", 0.2839, 0.8691, 0.6684], ["N", 0.957, 0.8717, 0.8432], ["O", 0.8606, 0.2236, 0.8226], ["N", 0.0746, 0.3032, 0.7033], ["O", 0.7841, 0.0016, 0.6458], ["Ca", 0.0149, 0.5464, 0.6756], ["Ca", 0.6749, 0.5271, 0.629], ["Ga", 0.1988, 0.0452, 0.7815], ["O", 0.8028, 0.9524, 0.7923], ["Ga", 0.3017, 0.7338, 0.7286], ["O", 0.6598, 0.3452, 0.9628], ["Ca", 0.5265, 0.6274, 0.7531], ["O", 0.7951, 0.4691, 0.8869], ["Ga", 0.3519, 0.8364, 0.6123], ["O", 0.671, 0.8173, 0.9654], ["Ca", 0.8324, 0.3408, 0.6211], ["O", 0.3214, 0.0101, 0.9077], ["O", 0.0049, 0.0121, 0.9627], ["Ga", 0.0002, 0.8247, 0.8101], ["O", 0.6248, 0.9726, 0.8457], ["O", 0.3251, 0.5078, 0.8962], ["O", 0.1653, 0.3506, 0.5995], ["O", 0.1795, 0.1807, 0.8002], ["O", 0.5691, 0.4545, 0.7484], ["Ga", 0.4884, 0.3245, 0.9521], ["O", 0.6408, 0.0819, 0.7826], ["O", 0.5855, 0.8288, 0.6898], ["O", 0.2285, 0.7301, 0.6948], ["O", 0.1763, 0.3447, 0.9656], ["Ca", 0.0137, 0.6539, 0.879], ["O", 0.6077, 0.6554, 0.9215], ["N", 0.4226, 0.86, 0.6477], ["O", 0.4981, 0.5092, 0.5993], ["Ca", 0.368, 0.6396, 0.6734], ["O", 0.5067, 0.8227, 0.8994], ["Ga", 0.8354, 0.216, 0.7858], ["O", 0.1203, 0.6612, 0.9175], ["Ga", 0.8181, 0.9961, 0.6101], ["O", 0.8335, 0.1614, 0.5984], ["Ca", 0.8252, 0.8609, 0.9331], ["O", 0.7039, 0.8752, 0.7462], ["Ga", 0.6461, 0.9716, 0.8813], ["Ga", 0.2378, 0.4122, 0.7212], ["Ca", 0.4883, 0.1534, 0.626], ["Ca", 0.3144, 0.3253, 0.6265], ["O", 0.0113, 0.5126, 0.8411], ["Ca", 0.5384, 0.1225, 0.7463], ["Ga", 0.176, 0.5103, 0.613], ["O", 0.3482, 0.133, 0.7587], ["Ga", 0.4019, 0.3062, 0.7446], ["Ga", 0.933, 0.2652, 0.7285], ["O", 0.3105, 0.1525, 0.6028], ["O", 0.0116, 0.9128, 0.7742], ["Ga", 0.8711, 0.4795, 0.8149], ["O", 0.3157, 0.2686, 0.7087], ["O", 0.3606, 0.6626, 0.9603], ["O", 0.81, 0.2823, 0.665], ["O", 0.815, 0.9526, 0.8857], ["Ca", 0.1741, 0.0954, 0.8418], ["O", 0.5529, 0.6853, 0.6448], ["O", 0.5547, 0.2016, 0.8686], ["Ga", 0.4233, 0.2293, 0.6827], ["O", 0.9787, 0.9972, 0.6006], ["Ga", 0.6335, 0.9346, 0.7188], ["O", 0.5068, 0.4917, 0.9658], ["O", 0.1764, 0.8219, 0.6], ["O", 0.9938, 0.0163, 0.7237], ["O", 0.1549, 0.4335, 0.8052], ["Ga", 0.0355, 0.6694, 0.949], ["Ga", 0.4197, 0.1788, 0.8935], ["N", 0.068, 0.2482, 0.8604], ["O", 0.6344, 0.6583, 0.8668], ["Ga", 0.627, 0.9034, 0.7808], ["Ga", 0.0404, 0.3613, 0.8357], ["O", 0.8676, 0.1699, 0.9634], ["O", 0.6629, 0.8358, 0.596], ["O", 0.699, 0.3852, 0.8292], ["O", 0.3342, 0.1755, 0.9646], ["O", 0.654, 0.3351, 0.6012], ["O", 0.4894, 0.3391, 0.6529], ["O", 0.0226, 0.5217, 0.5992], ["O", 0.0138, 0.5062, 0.9633], ["O", 0.1238, 0.1402, 0.6629], ["Ga", 0.508, 0.6752, 0.6096], ["Ca", 0.1786, 0.0144, 0.9378], ["Ga", 0.9075, 0.9914, 0.7578], ["Ga", 0.1092, 0.1421, 0.7], ["N", 0.9618, 0.201, 0.7624], ["Ca", 0.9765, 0.2226, 0.6589], ["O", 0.8537, 0.3891, 0.7816], ["O", 0.8985, 0.7529, 0.9019], ["Ca", 0.3616, 0.8531, 0.9313], ["O", 0.874, 0.6789, 0.9595], ["O", 0.168, 0.6556, 0.7538], ["O", 0.3369, 0.2567, 0.8716]]}, "structure_after_r2scan": {"lattice_angstrom": [[9.567, 5.524, 0.0], [-9.567, 5.524, 0.0], [0.0, 0.0, 49.913]], "sites_fractional": [["Ga", 0.0003, 0.504, 0.5608], ["Ga", 0.1678, 0.8347, 0.5622], ["Ga", 0.9984, 0.0007, 0.5634], ["Ga", 0.1643, 0.3334, 0.5622], ["Ga", 0.3322, 0.6661, 0.56], ["Ga", 0.3278, 0.1628, 0.5652], ["Ga", 0.498, 0.4972, 0.5615], ["Ga", 0.6656, 0.8339, 0.5585], ["Ga", 0.5002, 0.0026, 0.5607], ["Ga", 0.6617, 0.3336, 0.5642], ["Ga", 0.8363, 0.6705, 0.5637], ["Ga", 0.8325, 0.1689, 0.5615], ["N", 0.1663, 0.6686, 0.5484], ["N", 0.331, 0.0018, 0.5493], ["N", 0.1646, 0.1667, 0.5504], ["N", 0.3323, 0.4987, 0.5486], ["N", 0.4983, 0.8341, 0.5479], ["N", 0.4945, 0.3291, 0.5503], ["N", 0.6675, 0.665, 0.5493], ["N", 0.8341, 0.0022, 0.5488], ["N", 0.6668, 0.1707, 0.5494], ["N", 0.8307, 0.5003, 0.5502], ["N", 0.0016, 0.8363, 0.5499], ["N", 0.9993, 0.3361, 0.5492], ["Ga", 0.1666, 0.6673, 0.5096], ["Ga", 0.3325, 0.0007, 0.5104], ["Ga", 0.1669, 0.1665, 0.511], ["Ga", 0.3332, 0.4994, 0.5099], ["Ga", 0.4994, 0.8337, 0.5093], ["Ga", 0.4989, 0.3318, 0.5109], ["Ga", 0.6672, 0.6656, 0.5101], ["Ga", 0.8346, 0.0011, 0.5098], ["Ga", 0.6669, 0.1679, 0.5103], ["Ga", 0.8322, 0.4997, 0.5108], ["Ga", 0.0002, 0.8338, 0.5107], ["Ga", 0.0002, 0.3338, 0.5101], ["N", 0.0, 0.5, 0.4973], ["N", 0.1667, 0.8333, 0.4973], ["N", 0.0, 0.0, 0.4973], ["N", 0.1667, 0.3333, 0.4973], ["N", 0.3333, 0.6667, 0.4973], ["N", 0.3333, 0.1667, 0.4973], ["N", 0.5, 0.5, 0.4973], ["N", 0.6667, 0.8333, 0.4973], ["N", 0.5, 0.0, 0.4973], ["N", 0.6667, 0.3333, 0.4973], ["N", 0.8333, 0.6667, 0.4973], ["N", 0.8333, 0.1667, 0.4973], ["Ga", 0.0, 0.5, 0.4581], ["Ga", 0.1667, 0.8333, 0.4581], ["Ga", 0.0, 0.0, 0.4581], ["Ga", 0.1667, 0.3333, 0.4581], ["Ga", 0.3333, 0.6667, 0.4581], ["Ga", 0.3333, 0.1667, 0.4581], ["Ga", 0.5, 0.5, 0.4581], ["Ga", 0.6667, 0.8333, 0.4581], ["Ga", 0.5, 0.0, 0.4581], ["Ga", 0.6667, 0.3333, 0.4581], ["Ga", 0.8333, 0.6667, 0.4581], ["Ga", 0.8333, 0.1667, 0.4581], ["N", 0.1667, 0.6667, 0.4452], ["N", 0.3333, 1.0, 0.4452], ["N", 0.1667, 0.1667, 0.4452], ["N", 0.3333, 0.5, 0.4452], ["N", 0.5, 0.8333, 0.4452], ["N", 0.5, 0.3333, 0.4452], ["N", 0.6667, 0.6667, 0.4452], ["N", 0.8333, 1.0, 0.4452], ["N", 0.6667, 0.1667, 0.4452], ["N", 0.8333, 0.5, 0.4452], ["N", 0.0, 0.8333, 0.4452], ["N", 1.0, 0.3333, 0.4452], ["Ga", 0.1667, 0.6667, 0.406], ["Ga", 0.3333, 1.0, 0.406], ["Ga", 0.1667, 0.1667, 0.406], ["Ga", 0.3333, 0.5, 0.406], ["Ga", 0.5, 0.8333, 0.406], ["Ga", 0.5, 0.3333, 0.406], ["Ga", 0.6667, 0.6667, 0.406], ["Ga", 0.8333, 1.0, 0.406], ["Ga", 0.6667, 0.1667, 0.406], ["Ga", 0.8333, 0.5, 0.406], ["Ga", 0.0, 0.8333, 0.406], ["Ga", 1.0, 0.3333, 0.406], ["N", 0.0, 0.5, 0.3932], ["N", 0.1667, 0.8333, 0.3932], ["N", 0.0, 0.0, 0.3932], ["N", 0.1667, 0.3333, 0.3932], ["N", 0.3333, 0.6667, 0.3932], ["N", 0.3333, 0.1667, 0.3932], ["N", 0.5, 0.5, 0.3932], ["N", 0.6667, 0.8333, 0.3932], ["N", 0.5, 0.0, 0.3932], ["N", 0.6667, 0.3333, 0.3932], ["N", 0.8333, 0.6667, 0.3932], ["N", 0.8333, 0.1667, 0.3932], ["Ga", 0.0, 0.5, 0.354], ["Ga", 0.1667, 0.8333, 0.354], ["Ga", 0.0, 0.0, 0.354], ["Ga", 0.1667, 0.3333, 0.354], ["Ga", 0.3333, 0.6667, 0.354], ["Ga", 0.3333, 0.1667, 0.354], ["Ga", 0.5, 0.5, 0.354], ["Ga", 0.6667, 0.8333, 0.354], ["Ga", 0.5, 0.0, 0.354], ["Ga", 0.6667, 0.3333, 0.354], ["Ga", 0.8333, 0.6667, 0.354], ["Ga", 0.8333, 0.1667, 0.354], ["N", 0.1667, 0.6667, 0.3412], ["N", 0.3333, 1.0, 0.3412], ["N", 0.1667, 0.1667, 0.3412], ["N", 0.3333, 0.5, 0.3412], ["N", 0.5, 0.8333, 0.3412], ["N", 0.5, 0.3333, 0.3412], ["N", 0.6667, 0.6667, 0.3412], ["N", 0.8333, 1.0, 0.3412], ["N", 0.6667, 0.1667, 0.3412], ["N", 0.8333, 0.5, 0.3412], ["N", 0.0, 0.8333, 0.3412], ["N", 1.0, 0.3333, 0.3412], ["H", 0.3333, 1.0, 0.3207], ["H", 0.1667, 0.1667, 0.3207], ["H", 0.3333, 0.5, 0.3207], ["H", 0.5, 0.8333, 0.3207], ["H", 0.6667, 0.6667, 0.3207], ["H", 0.6667, 0.1667, 0.3207], ["H", 0.8333, 0.5, 0.3207], ["H", 0.0, 0.8333, 0.3207], ["H", 1.0, 0.3333, 0.3207], ["Ga", 0.0011, 0.4967, 0.0001], ["Ga", 0.1706, 0.8348, 0.9999], ["Ga", 0.9992, 0.9986, 0.0003], ["Ga", 0.1706, 0.336, 0.0014], ["Ga", 0.3358, 0.6669, 0.9988], ["Ga", 0.3308, 0.1637, 0.0019], ["Ga", 0.5023, 0.4974, 0.0031], ["Ga", 0.6683, 0.8341, 0.0013], ["Ga", 0.5001, 0.9984, 0.9974], ["Ga", 0.6691, 0.3354, 0.0001], ["Ga", 0.8372, 0.6667, 0.9974], ["Ga", 0.8382, 0.1667, 0.0003], ["N", 0.17, 0.6667, 0.0121], ["N", 0.3356, 0.999, 0.0128], ["N", 0.165, 0.1653, 0.0136], ["N", 0.337, 0.5031, 0.0134], ["N", 0.4997, 0.8331, 0.0125], ["N", 0.5005, 0.33, 0.0138], ["N", 0.6723, 0.6659, 0.0128], ["N", 0.8345, 0.9994, 0.0134], ["N", 0.669, 0.1667, 0.0116], ["N", 0.8356, 0.5017, 0.0123], ["N", 0.0013, 0.8326, 0.012], ["N", 0.0018, 0.3333, 0.0137], ["Ga", 0.1676, 0.6667, 0.0515], ["Ga", 0.3341, 0.9994, 0.0518], ["Ga", 0.1661, 0.1663, 0.0523], ["Ga", 0.3334, 0.5011, 0.0523], ["Ga", 0.4994, 0.8335, 0.0515], ["Ga", 0.5003, 0.3325, 0.0526], ["Ga", 0.6688, 0.6671, 0.0519], ["Ga", 0.8337, 0.0003, 0.0522], ["Ga", 0.6666, 0.1662, 0.0512], ["Ga", 0.8337, 0.5008, 0.0516], ["Ga", 0.9998, 0.8329, 0.0515], ["Ga", 0.9998, 0.3334, 0.0523], ["N", 0.0, 0.5, 0.0649], ["N", 0.1667, 0.8333, 0.0649], ["N", 0.0, 0.0, 0.0649], ["N", 0.1667, 0.3333, 0.0649], ["N", 0.3333, 0.6667, 0.0649], ["N", 0.3333, 0.1667, 0.0649], ["N", 0.5, 0.5, 0.0649], ["N", 0.6667, 0.8333, 0.0649], ["N", 0.5, 0.0, 0.0649], ["N", 0.6667, 0.3333, 0.0649], ["N", 0.8333, 0.6667, 0.0649], ["N", 0.8333, 0.1667, 0.0649], ["Ga", 0.0, 0.5, 0.1041], ["Ga", 0.1667, 0.8333, 0.1041], ["Ga", 0.0, 0.0, 0.1041], ["Ga", 0.1667, 0.3333, 0.1041], ["Ga", 0.3333, 0.6667, 0.1041], ["Ga", 0.3333, 0.1667, 0.1041], ["Ga", 0.5, 0.5, 0.1041], ["Ga", 0.6667, 0.8333, 0.1041], ["Ga", 0.5, 0.0, 0.1041], ["Ga", 0.6667, 0.3333, 0.1041], ["Ga", 0.8333, 0.6667, 0.1041], ["Ga", 0.8333, 0.1667, 0.1041], ["N", 0.1667, 0.6667, 0.1169], ["N", 0.3333, 1.0, 0.1169], ["N", 0.1667, 0.1667, 0.1169], ["N", 0.3333, 0.5, 0.1169], ["N", 0.5, 0.8333, 0.1169], ["N", 0.5, 0.3333, 0.1169], ["N", 0.6667, 0.6667, 0.1169], ["N", 0.8333, 1.0, 0.1169], ["N", 0.6667, 0.1667, 0.1169], ["N", 0.8333, 0.5, 0.1169], ["N", 0.0, 0.8333, 0.1169], ["N", 1.0, 0.3333, 0.1169], ["Ga", 0.1667, 0.6667, 0.1561], ["Ga", 0.3333, 1.0, 0.1561], ["Ga", 0.1667, 0.1667, 0.1561], ["Ga", 0.3333, 0.5, 0.1561], ["Ga", 0.5, 0.8333, 0.1561], ["Ga", 0.5, 0.3333, 0.1561], ["Ga", 0.6667, 0.6667, 0.1561], ["Ga", 0.8333, 1.0, 0.1561], ["Ga", 0.6667, 0.1667, 0.1561], ["Ga", 0.8333, 0.5, 0.1561], ["Ga", 0.0, 0.8333, 0.1561], ["Ga", 1.0, 0.3333, 0.1561], ["N", 0.0, 0.5, 0.1689], ["N", 0.1667, 0.8333, 0.1689], ["N", 0.0, 0.0, 0.1689], ["N", 0.1667, 0.3333, 0.1689], ["N", 0.3333, 0.6667, 0.1689], ["N", 0.3333, 0.1667, 0.1689], ["N", 0.5, 0.5, 0.1689], ["N", 0.6667, 0.8333, 0.1689], ["N", 0.5, 0.0, 0.1689], ["N", 0.6667, 0.3333, 0.1689], ["N", 0.8333, 0.6667, 0.1689], ["N", 0.8333, 0.1667, 0.1689], ["Ga", 0.0, 0.5, 0.2081], ["Ga", 0.1667, 0.8333, 0.2081], ["Ga", 0.0, 0.0, 0.2081], ["Ga", 0.1667, 0.3333, 0.2081], ["Ga", 0.3333, 0.6667, 0.2081], ["Ga", 0.3333, 0.1667, 0.2081], ["Ga", 0.5, 0.5, 0.2081], ["Ga", 0.6667, 0.8333, 0.2081], ["Ga", 0.5, 0.0, 0.2081], ["Ga", 0.6667, 0.3333, 0.2081], ["Ga", 0.8333, 0.6667, 0.2081], ["Ga", 0.8333, 0.1667, 0.2081], ["N", 0.1667, 0.6667, 0.221], ["N", 0.3333, 1.0, 0.221], ["N", 0.1667, 0.1667, 0.221], ["N", 0.3333, 0.5, 0.221], ["N", 0.5, 0.8333, 0.221], ["N", 0.5, 0.3333, 0.221], ["N", 0.6667, 0.6667, 0.221], ["N", 0.8333, 1.0, 0.221], ["N", 0.6667, 0.1667, 0.221], ["N", 0.8333, 0.5, 0.221], ["N", 0.0, 0.8333, 0.221], ["N", 1.0, 0.3333, 0.221], ["H", 0.3333, 1.0, 0.2414], ["H", 0.1667, 0.1667, 0.2414], ["H", 0.3333, 0.5, 0.2414], ["H", 0.5, 0.8333, 0.2414], ["H", 0.6667, 0.6667, 0.2414], ["H", 0.6667, 0.1667, 0.2414], ["H", 0.8333, 0.5, 0.2414], ["H", 0.0, 0.8333, 0.2414], ["H", 1.0, 0.3333, 0.2414], ["Ca", 0.8199, 0.0014, 0.8337], ["Ga", 0.7247, 0.2677, 0.6963], ["O", 0.5127, 0.3205, 0.9161], ["Ga", 0.5981, 0.8725, 0.6545], ["O", 0.3228, 0.0511, 0.6658], ["Ga", 0.512, 0.6529, 0.9524], ["Ca", 0.5923, 0.1377, 0.8256], ["Ca", 0.6828, 0.1713, 0.9431], ["O", 0.1919, 0.9367, 0.8108], ["Ca", 0.72, 0.5367, 0.9236], ["Ca", 0.9228, 0.5618, 0.7535], ["O", 0.4518, 0.8952, 0.7327], ["Ga", 0.1264, 0.2918, 0.7814], ["Ca", 0.1246, 0.9847, 0.6317], ["O", 0.7302, 0.1244, 0.7184], ["O", 0.1478, 0.475, 0.6489], ["N", 0.0667, 0.1946, 0.9143], ["O", 0.1043, 0.7783, 0.65], ["O", 0.2695, 0.3725, 0.7552], ["Ga", 0.0216, 0.1827, 0.9507], ["O", 0.5488, 0.2277, 0.705], ["O", 0.8709, 0.5364, 0.6429], ["Ga", 0.8108, 0.7855, 0.8711], ["Ga", 0.9998, 0.6707, 0.6191], ["Ca", 0.2261, 0.6561, 0.7948], ["O", 0.9455, 0.6454, 0.7973], ["O", 0.8754, 0.4018, 0.7179], ["O", 0.8574, 0.6789, 0.6003], ["Ca", 0.1662, 0.4908, 0.9344], ["N", 0.3372, 0.6672, 0.5987], ["Ga", 0.9195, 0.1481, 0.8896], ["Ga", 0.7169, 0.2826, 0.8809], ["N", 0.7475, 0.1507, 0.8965], ["Ga", 0.4904, 0.6487, 0.8913], ["Ga", 0.2017, 0.3113, 0.8864], ["O", 0.3499, 0.5889, 0.7185], ["O", 0.1695, 0.8335, 0.9624], ["O", 0.4522, 0.734, 0.7832], ["O", 0.4854, 0.9971, 0.597], ["Ca", 0.5721, 0.4279, 0.8572], ["O", 0.5006, 0.9982, 0.9611], ["Ga", 0.2777, 0.8656, 0.668], ["N", 0.9382, 0.8623, 0.8427], ["O", 0.8434, 0.2139, 0.8219], ["N", 0.0625, 0.2921, 0.703], ["O", 0.779, 0.9969, 0.6458], ["Ca", 0.0063, 0.5412, 0.6756], ["Ca", 0.6715, 0.5264, 0.6293], ["Ga", 0.1874, 0.0387, 0.7817], ["O", 0.7891, 0.9464, 0.7919], ["Ga", 0.291, 0.7254, 0.7279], ["O", 0.6527, 0.3411, 0.9629], ["Ca", 0.5154, 0.6208, 0.7521], ["O", 0.7774, 0.4624, 0.8858], ["Ga", 0.3494, 0.835, 0.6122], ["O", 0.6619, 0.8126, 0.9651], ["Ca", 0.8293, 0.3407, 0.6209], ["O", 0.3077, 0.0038, 0.9072], ["O", 0.9957, 0.0086, 0.9627], ["Ga", 0.9871, 0.817, 0.8099], ["O", 0.6076, 0.9669, 0.845], ["O", 0.3093, 0.499, 0.8961], ["O", 0.1638, 0.3497, 0.5992], ["O", 0.1689, 0.1757, 0.8001], ["O", 0.5575, 0.4477, 0.7486], ["Ga", 0.4809, 0.3193, 0.9522], ["O", 0.6267, 0.0734, 0.7815], ["O", 0.5787, 0.8217, 0.6896], ["O", 0.2206, 0.7248, 0.6941], ["O", 0.1666, 0.3398, 0.9651], ["Ca", 0.9964, 0.6447, 0.8784], ["O", 0.594, 0.6517, 0.9208], ["N", 0.4177, 0.8565, 0.6476], ["O", 0.4967, 0.5081, 0.599], ["Ca", 0.3599, 0.6359, 0.6728], ["O", 0.4853, 0.8128, 0.8981], ["Ga", 0.8216, 0.2071, 0.785], ["O", 0.105, 0.6553, 0.9172], ["Ga", 0.8149, 0.9943, 0.6101], ["O", 0.832, 0.1608, 0.5985], ["Ca", 0.816, 0.8553, 0.9328], ["O", 0.6935, 0.8683, 0.7457], ["Ga", 0.627, 0.9632, 0.8806], ["Ga", 0.2277, 0.402, 0.7204], ["Ca", 0.4861, 0.152, 0.626], ["Ca", 0.3134, 0.3249, 0.6258], ["O", 0.9927, 0.5019, 0.8409], ["Ca", 0.5249, 0.1141, 0.7455], ["Ga", 0.173, 0.5089, 0.6126], ["O", 0.3368, 0.1263, 0.7589], ["Ga", 0.3903, 0.2997, 0.7449], ["Ga", 0.9223, 0.2587, 0.7281], ["O", 0.3095, 0.1516, 0.6025], ["O", 0.9997, 0.9071, 0.7746], ["Ga", 0.8566, 0.4713, 0.8139], ["O", 0.3066, 0.2637, 0.7087], ["O", 0.3512, 0.6586, 0.9602], ["O", 0.8041, 0.2783, 0.6646], ["O", 0.7956, 0.9433, 0.8847], ["Ca", 0.1562, 0.0873, 0.8419], ["O", 0.5463, 0.6806, 0.6445], ["O", 0.5374, 0.1967, 0.8673], ["Ga", 0.4146, 0.2255, 0.6825], ["O", 0.9767, 0.9975, 0.6005], ["Ga", 0.6233, 0.928, 0.7183], ["O", 0.5009, 0.4881, 0.9655], ["O", 0.1742, 0.8208, 0.5999], ["O", 0.9876, 0.0043, 0.7242], ["O", 0.1392, 0.4243, 0.805], ["Ga", 0.0245, 0.6652, 0.9489], ["Ga", 0.4052, 0.1727, 0.8928], ["N", 0.0496, 0.2384, 0.8601], ["O", 0.6164, 0.6494, 0.8662], ["Ga", 0.6138, 0.8955, 0.7799], ["Ga", 0.022, 0.351, 0.8353], ["O", 0.8561, 0.1668, 0.9631], ["O", 0.6607, 0.8344, 0.5959], ["O", 0.6829, 0.3785, 0.8276], ["O", 0.3269, 0.1714, 0.9649], ["O", 0.6508, 0.3346, 0.6011], ["O", 0.4841, 0.3362, 0.6529], ["O", 0.02, 0.521, 0.599], ["O", 0.0073, 0.5044, 0.9635], ["O", 0.116, 0.1333, 0.6631], ["Ga", 0.5055, 0.6736, 0.6093], ["Ca", 0.1709, 0.0123, 0.9381], ["Ga", 0.8967, 0.9847, 0.7578], ["Ga", 0.097, 0.1322, 0.7], ["N", 0.9498, 0.1925, 0.7619], ["Ca", 0.9729, 0.2199, 0.6579], ["O", 0.8418, 0.3814, 0.7807], ["O", 0.8819, 0.7451, 0.9013], ["Ca", 0.349, 0.8474, 0.9309], ["O", 0.8634, 0.6746, 0.9592], ["O", 0.1566, 0.6493, 0.753], ["O", 0.32, 0.2499, 0.8717]]}, "definitions": "The barrier for holes is the channel's valence edge less the insulator's, and that for electrons is the insulator's conduction edge less the channel's. By our own rule, the glass's valence edge passes over one filled level for every 20 anions, which in oxides usually puts it 0.2 to 0.7 eV under the highest, and with nitrogen can put it further. Its conduction edge passes over up to as many empty levels that are spread over fewer than ten atoms.", "run_times": ["r²SCAN and HSE06 on the channel's crystal (4 atoms): 11 s on 16 vCPUs (Intel Xeon).", "melt, quench and vibrations of the glass with PET-MAD, 6 runs (123 atoms): 1,200 to 4,309 s each on 4 vCPUs (AMD EPYC, Intel Xeon).", "r²SCAN relaxation of the glass in the DFT code, 6 runs (123 atoms): 210 to 453 s each on 16 vCPUs (AMD EPYC, Intel Xeon).", "levels of the glass in the DFT code, once with HSE06 and twice with dielectric-dependent PBE0, 6 runs (123 atoms): 663 to 2,049 s each on 16 vCPUs (Intel Xeon).", "melt and quench of the insulator on the channel with PET-MAD, 10 runs (304 atoms): 701 to 2,039 s each on 16 vCPUs (AMD EPYC, Intel Xeon).", "r²SCAN relaxation of the stack in the DFT code, 10 runs (394 atoms): 457 to 940 s each on 16 vCPUs (Intel Xeon)."]}